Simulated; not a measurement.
{"formula": "BaCa2Zn2Sn2", "space_group": "R-3m", "property": "relaxed structure and formation energy", "method": {"name": "r²SCAN", "program": "dft", "known_error": "On alloys and other crystals with few anions or none in our tests, it missed measured formation enthalpies by 0.05 eV per atom and volumes by 1.5% on average. Its competing phases and elements may have used any of our builds. Put on one zero, their energies agreed within 0.13 meV per atom in nine of ten, but about one magnetic run in fifty ended in another state."}, "notes": ["A learned potential took the relaxation's first steps, and DFT finished it. No distortion of lower symmetry was looked for, except any that an order of spins or orbitals brings, so the crystal may be unstable against one.", "The values with spin–orbit coupling rest on a further run, with no atom moved. All the others leave it out.", "The hull is built from a list of measured and predicted phases of these elements, in the same method. Most of those were relaxed by a learned potential and then loosely by DFT, which in a few left the potential's cell as it was.", "The states at the Fermi level are averaged over about 0.1 eV.", "The formation energy is relative to bcc Ba, fcc Ca, hcp Zn and grey Sn.", "Our list of phases has no other structure of this formula, so none was compared.", "r²SCAN puts grey tin, the reference for Sn, about 0.1 eV per atom too far below white tin, the metal (against the real difference in Mehl et al., arXiv:2010.07168). So a metal's formation energy can be about 0.1 eV too high for each Sn atom, as our fit to measured intermetallics also finds, with a wide scatter. That changes its energy above the hull only where elemental Sn is a competing phase."], "structure": {"cell": {"a": 4.881, "c": 28.927}, "sites": [["Ba", "3a", 0, 0, 0], ["Ca", "6c", 0, 0, 0.1376], ["Zn", "6c", 0, 0, 0.4462], ["Sn", "6c", 0, 0, 0.2521]], "relaxed_in": "r²SCAN", "before_relaxation": {"source": "a calculated one from the Alexandria database", "space_group": "R-3m", "cell": {"a": 4.936, "c": 28.898}, "sites": [["Ba", "3a", 0, 0, 0], ["Ca", "6c", 0, 0, 0.1371], ["Zn", "6c", 0, 0, 0.4452], ["Sn", "6c", 0, 0, 0.2527]]}}, "values": {"formation_energy_eV_per_atom": -0.532, "energy_above_hull_meV_per_atom": 99, "cohesive_energy_eV_per_atom": 2.77, "band_gap_eV": 0.0, "states_at_fermi_level_per_eV_per_atom": 0.1, "unenhanced_sommerfeld_coefficient_mJ_per_K2_per_mol_of_atoms": 0.24, "density_g_per_cm3": 4.89, "volume_Å3_per_atom": 28.42, "magnetic_order": "none", "formation_energy_with_spin_orbit_eV_per_atom": -0.533, "band_gap_with_spin_orbit_eV": 0.0, "states_at_fermi_level_with_spin_orbit_per_eV_per_atom": 0.1, "dimensions_of_bonding": 3, "is_polar": false, "nearest_neighbours_Å": {"Ca–Zn": 2.91, "Zn–Sn": 2.96, "Ba–Sn": 3.67}, "neighbours": {"Ba": "6 Sn at 3.67 Å and 2 Ca at 3.98 Å", "Ca": "3 Zn at 2.91 Å, 4 Sn (3 at 3.26 and 1 at 3.31 Å), 3 Ca at 3.28 Å and 1 Ba at 3.98 Å [3 more Zn at 3.70 Å]", "Zn": "3 Ca at 2.91 Å, 3 Sn at 2.96 Å and 1 Zn at 3.11 Å", "Sn": "3 Zn at 2.96 Å, 4 Ca (3 at 3.26 and 1 at 3.31 Å) and 3 Ba at 3.67 Å"}, "lowest_mixture_of_other_formulas": [{"formula": "CaZnSn", "space_group": "P6_3mc", "share_of_atoms": 0.429, "formation_energy_eV_per_atom": -0.59, "structure_is_from": "the Materials Project"}, {"formula": "BaCaSn", "space_group": "Pnma", "share_of_atoms": 0.357, "formation_energy_eV_per_atom": -0.826, "structure_is_from": "the Materials Project"}, {"formula": "CaZn5", "space_group": "P6/mmm", "share_of_atoms": 0.143, "formation_energy_eV_per_atom": -0.263, "structure_is_from": "the Materials Project"}, {"formula": "BaZnSn", "space_group": "P6_3/mmc", "share_of_atoms": 0.071, "formation_energy_eV_per_atom": -0.636, "structure_is_from": "the Materials Project"}], "energy_above_that_mixture_meV_per_atom": 99}, "notes_on_the_results": {"notes": ["No moments survive from a start with parallel spins.", "It has no gap, as the valence and conduction bands overlap, by at least 0.39 eV.", "With spin–orbit coupling it has no gap, as the valence and conduction bands overlap by at least 0.38 eV. Without it there is none, as they overlap by at least 0.39 eV. The two overlaps come from different k-points, so a change in them needn't all be the coupling's."]}, "run_times": {"relaxation_and_ground_state": ["The learned potential PET-MAD, first guess at the structure, which DFT may not use (7 atoms): 13 s on 4 vCPUs (AMD EPYC).", "r²SCAN single point, 4 runs (7 atoms): from 7 s (50 k-points, spin-polarised) to 14 s (500 k-points) on 4 vCPUs (AMD EPYC), summing to 43 s.", "r²SCAN relaxation (7 atoms, 242 k-points, 6 steps): 7 s on 16 vCPUs (AMD EPYC).", "r²SCAN single point with band energies, 2 runs (7 atoms, 256 k-points): 7 s (bands at 150 k-points) and 11 s (bands at 440 k-points) on 16 vCPUs (AMD EPYC).", "r²SCAN single point with band energies (7 atoms, 256 k-points, bands at 17 k-points): 11 s on 4 vCPUs (AMD EPYC).", "r²SCAN single point with density of states (7 atoms, 100 k-points, 800-point k-mesh for the density of states): 14 s on 4 vCPUs (AMD EPYC).", "r²SCAN+SOC single point with density of states (7 atoms, 100 k-points, 800-point k-mesh for the density of states): 16 s on 16 vCPUs (AMD EPYC).", "r²SCAN+SOC single point with band energies (7 atoms, 100 k-points, bands at 10 k-points): 8 s on 16 vCPUs (AMD EPYC).", "Together these used 18 vCPU-minutes."]}}